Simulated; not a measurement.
{"formula": "Cd2Mn2O7", "space_group": "P-1", "property": "relaxed structure and formation energy", "method": {"name": "r²SCAN+U (U = 1.7 eV on Mn)", "program": "dft", "known_error": "On oxides and halides with a U in our tests, it missed measured formation enthalpies by 0.03 eV per atom and volumes by 1% on average. Its competing phases and elements may have used any of our builds. Put on one zero, their energies agreed within 0.13 meV per atom in nine of ten, but about one magnetic run in fifty ended in another state."}, "notes": ["A learned potential took the relaxation's first steps, and DFT finished it. No distortion of lower symmetry was looked for, except any that an order of spins or orbitals brings, so the crystal may be unstable against one.", "The hull is built from a list of measured and predicted phases of these elements, in the same method. Most of those were relaxed by a learned potential and then loosely by DFT, which in a few left the potential's cell as it was.", "The energies of the metals with a U, and of O₂, F₂ and Cl₂, each have a shift that is fitted to measured formation enthalpies.", "A label such as Cd1 counts that element's sites, in the structure's order.", "The formation energy is relative to hcp Cd, Mn's fitted energy and O₂'s fitted energy.", "In our tests on oxides, the gap in r²SCAN with a U missed measured ones by 0.5 eV on average, and was about as often too wide as too narrow.", "r²SCAN+U can choose the wrong magnetic order, or give one to a crystal that really has none."], "caution": "Some of these results are doubtful; see the notes after them.", "values": {"formation_energy_eV_per_atom": -1.385, "energy_above_hull_meV_per_atom": 164, "band_gap_eV": 1.53, "gap_is_direct": false, "least_direct_gap_eV": 1.6, "density_g_per_cm3": 5.42, "volume_Å3_per_atom": 12.45, "magnetic_order": "antiferromagnetic", "kind_of_order_is_decided_in_this_method": true, "net_moment_μB_per_formula_unit": 0.0, "dimensions_of_bonding": 3, "is_polar": false, "nearest_neighbours_Å": {"Mn–O": 1.66, "Cd–O": 2.22}, "neighbours": {"Cd1": "7 O at 2.27 to 2.56 Å", "Cd2": "6 O at 2.22 to 2.45 Å [CdO₆ octahedron, uneven bonds, angles 75 to 120°]", "Mn1": "5 O at 1.66 to 1.92 Å [distorted MnO₅ trigonal bipyramid]", "Mn2": "4 O (1 at 1.66, 1 at 1.68 and 2 at 1.72 Å) [MnO₄ tetrahedron]", "O1": "2 Mn at 1.75 and 1.92 Å (101° apart) and 1 Cd at 2.28 Å", "O2, O3, O4 and O6": "1 Mn at 1.66 to 1.68 Å and 2 Cd at 2.22 to 2.38 Å", "O5": "1 Mn at 1.72 Å and 3 Cd (1 at 2.31, 1 at 2.34 and 1 at 2.45 Å)", "O7": "2 Mn at 1.72 and 1.92 Å (125° apart) and 1 Cd at 2.56 Å"}, "shortest_distances_of_other_pairs_Å": {"Mn–Mn": 2.84, "Cd–Mn": 3.36, "Cd–Cd": 3.48}, "lowest_mixture_of_other_formulas": [{"formula": "Cd2Mn3O8", "space_group": "C2/m", "share_of_atoms": 0.788, "formation_energy_eV_per_atom": -1.761, "structure_is_from": "the Materials Project"}, {"formula": "CdO", "space_group": "Fm-3m", "share_of_atoms": 0.121, "formation_energy_eV_per_atom": -1.331, "structure_is_from": "the Materials Project"}, {"formula": "O2", "share_of_atoms": 0.091}], "energy_above_that_mixture_meV_per_atom": 164}, "structure": {"cell": {"a": 6.545, "b": 6.844, "c": 6.932, "alpha": 83.6, "beta": 63.35, "gamma": 80.98}, "sites": [["Cd", "2i", 0.2438, 0.3431, 0.3367], ["Cd", "2i", 0.2449, 0.956, 0.7445], ["Mn", "2i", 0.2329, 0.4418, 0.8557], ["Mn", "2i", 0.2889, 0.8386, 0.2469], ["O", "2i", 0.0479, 0.4094, 0.1301], ["O", "2i", 0.1424, 0.67, 0.4274], ["O", "2i", 0.145, 0.9533, 0.1093], ["O", "2i", 0.2537, 0.2872, 0.678], ["O", "2i", 0.3485, 0.0086, 0.3738], ["O", "2i", 0.3813, 0.6382, 0.752], ["O", "2i", 0.4601, 0.288, 0.931]], "relaxed_in": "r²SCAN+U (U = 1.7 eV on Mn)", "before_relaxation": {"source": "a guess, made by putting other elements into another crystal's structure, and relaxing or resizing it with learned potentials", "space_group": "P-1", "cell": {"a": 6.546, "b": 6.869, "c": 6.978, "alpha": 83.26, "beta": 63.79, "gamma": 80.32}, "sites": [["Cd", "2i", 0.2435, 0.3438, 0.3388], ["Cd", "2i", 0.2475, 0.9628, 0.7484], ["Mn", "2i", 0.2301, 0.4458, 0.8571], ["Mn", "2i", 0.288, 0.84, 0.2502], ["O", "2i", 0.0516, 0.4037, 0.1285], ["O", "2i", 0.1437, 0.6702, 0.4265], ["O", "2i", 0.1445, 0.9558, 0.1124], ["O", "2i", 0.2503, 0.2942, 0.6776], ["O", "2i", 0.3436, 0.0074, 0.3802], ["O", "2i", 0.3788, 0.6418, 0.7616], ["O", "2i", 0.461, 0.2816, 0.9261]]}}, "notes_on_the_results": {"notes": ["Through its 7 O, Cd1 shares edges with 3 Cd and 1 Mn, and corners with 7 Mn. Through its 6 O, Cd2 shares edges with 4 Cd, and corners with 6 Mn. Through its 5 O, Mn1 shares edges with 1 Cd and 1 Mn, and corners with 5 Cd and 1 Mn (Mn–O–Mn 125°). Through its 4 O, Mn2 shares corners with 8 Cd and 1 Mn (Mn–O–Mn 125°).", "Another structure of this formula, one built by analogy with a form of Cd₂V₂O₇, in space group C2/m, lies 57 meV per atom above the crystal.", "Not all of this formula's structures in our list were calculated, and another may lie nearer to the crystal in energy than the one that is 57 meV per atom higher.", "The relaxed crystal is itself among the listed phases, one built by analogy with a form of Cd₂V₂O₇.", "Occupations of the d shells' natural orbitals, out of 1 for each spin, with U = 1.7 eV on Mn: Mn1, majority 0.99, 0.98, 0.55, 0.53, 0.46 and minority 0.38, 0.37, 0.36, 0.23, 0.17; Mn2, majority 0.99, 0.98, 0.49, 0.48 × 2 and minority 0.38 × 2, 0.36, 0.27, 0.24.", "The electrons with a U may settle in several states, and this is the lowest that a search found in this cell.", "The band gap is indirect, from the zone-boundary point k = (0.5, 0, 0) to the zone-boundary point k = (0, 0, 0.5). The least direct gap lies at a point near k = (0.23, 0.05, 0.61). Here k is in the reciprocal axes of the conventional cell."]}, "run_times": {"relaxation_and_ground_state": ["The learned potential PET-OMat, first guess at the structure, which DFT may not use (22 atoms): 10 s on 4 vCPUs (Intel Xeon).", "r²SCAN+U single point, 44 runs (spin-polarised): from 6 s (22 atoms, 36 k-points) to 75 s (22 atoms, 168 k-points) on 16 vCPUs, summing to 14 min.", "r²SCAN+U single point (22 atoms, 36 k-points, light settings): 16 s on 4 vCPUs (Intel Xeon).", "r²SCAN+U search for the lowest filling of the orbitals, 2 runs (22 atoms, 12 k-points, spin-polarised, light settings): 30 to 31 s each on 4 vCPUs (Intel Xeon).", "r²SCAN+U relaxation, 2 runs (22 atoms, spin-polarised): 40 s (36 k-points, 5 steps) and 44 s (72 k-points, 7 steps) on 16 vCPUs (Intel Xeon).", "r²SCAN+U single point with band energies, 3 runs (22 atoms, 168 k-points, spin-polarised): from 1.7 min (bands at 15 k-points) to 3.1 min (bands at 154 k-points) on 16 vCPUs (Intel Xeon), summing to 7.7 min.", "Together these used 6.3 vCPU-hours."]}}